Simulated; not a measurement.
{"formula": "Na3AlF6", "space_group": "Immm", "property": "spin–orbit splittings at the band edges", "method": {"name": "r²SCAN with spin–orbit coupling", "program": "dft", "known_error": "In our tests on 11 semiconductors with no atom heavier than tellurium, r²SCAN's split-off energies were typically 5% under the measured ones (in Carrier and Wei, arXiv:cond-mat/0403409), while its gaps are usually too narrow, and its spin splittings have had only one test against measurement (Sakano et al., arXiv:1205.3005)."}, "notes": ["The bands, and so the gap, were made self-consistent with spin–orbit coupling, with no atom moved.", "The crystal has an inversion, which with time reversal keeps every level twofold, so no band's spins are split.", "The remaining notes are on the crystal's structure and ground state.", "A real form can lie above another if it is made at high pressure or temperature. DFT can also misrank two forms, as r²SCAN puts rutile above anatase, and hcp Co above bcc.", "The gap of a halide in r²SCAN is typically 25 to 35% too narrow, by our tests."], "structure": {"cell": {"a": 5.445, "b": 5.711, "c": 7.905}, "sites": [["Na", "2a", 0, 0, 0], ["Na", "4j", 0.5, 0, 0.281], ["Al", "2c", 0.5, 0.5, 0], ["F", "4i", 0, 0, 0.2726], ["F", "8n", 0.2633, 0.281, 0]], "relaxed_in": "r²SCAN", "starting_structure": "a calculated one from the Materials Project"}, "values": {"r²SCAN_gap_without_the_coupling_eV": 7.03, "r²SCAN_gap_with_the_coupling_eV": 7.02, "valence_top_at": "Γ", "conduction_bottom_at": "Γ", "valence_spin_splitting_meV": 0, "valence_spin_splitting_coefficient_α_eV_Å": 0, "conduction_spin_splitting_meV": 0, "conduction_spin_splitting_coefficient_α_eV_Å": 0}, "ground_state": {"method": "r²SCAN", "program": "dft", "energy_above_hull_meV_per_atom": 68, "magnetic_order": "none"}, "notes_on_the_results": {"notes": ["Without the coupling, the valence edge at Γ has three levels within 31 meV. With it, the second pair of levels there lies 23 meV lower than the first, and the third 50 meV lower. The closest fit to one threefold level has a split-off energy of 33 meV. That doesn't count as a value, since unrelated levels can fit so small an energy by chance.", "Without the coupling, the conduction edge isn't a threefold level that lies clear of the other bands, so it gets no split-off energy.", "The remaining notes are on the crystal's structure and ground state.", "The crystal lies 68 meV per atom above another structure of this formula, a measured one (COD 9012281) in space group P2_1/c."]}, "run_times": {"this_property": ["r²SCAN+SOC single point with band energies (10 atoms, 72 k-points, with a search for the band edges over many further k-points): 7 s on 16 vCPUs (AMD EPYC)."]}}